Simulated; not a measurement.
{"formula": "Sr3Mg4Si4", "space_group": "Immm", "property": "electric field gradients and quadrupole couplings", "method": {"name": "r²SCAN", "program": "dft", "known_error": "In our tests on 74 crystals, 83 quadrupole couplings of various elements lay typically 10% from the measured ones, and within 25% four times in five, though small ones can be far off."}, "notes": ["The gradients are for atoms at rest. Vzz is the tensor's principal value of largest size. A coupling is the size of eQVzz/h, for the isotope's tabulated quadrupole moment Q (Stone, IAEA, INDC(NDS)-0833, 2021). A site's number counts its element's sites in the structure's order."], "caution": "Some of these results are doubtful; see the notes after them.", "structure": {"cell": {"a": 4.663, "b": 7.328, "c": 15.298}, "sites": [["Sr", "2a", 0, 0, 0], ["Sr", "4j", 0.5, 0, 0.3818], ["Mg", "8l", 0, 0.298, 0.3289], ["Si", "4h", 0, 0.1701, 0.5], ["Si", "4i", 0, 0, 0.2164]], "relaxed_in": "r²SCAN", "starting_structure": "a calculated one from the Alexandria database"}, "values": {"sites": {"Sr1": {"Vzz_1e21_V_per_m2": 3.95, "asymmetry": 0.55, "isotope": "87Sr", "quadrupole_coupling_size_MHz": 29.1, "highest_NQR_line_MHz": 4.73}, "Sr2": {"Vzz_1e21_V_per_m2": 4.0, "asymmetry": 0.81, "isotope": "87Sr", "quadrupole_coupling_size_MHz": 29.5, "highest_NQR_line_MHz": 4.64}, "Mg": {"Vzz_1e21_V_per_m2": -0.51, "asymmetry": 0.81, "Vzz_axis": "towards a neighbouring Si", "isotope": "25Mg", "quadrupole_coupling_size_MHz": 2.44, "highest_NQR_line_MHz": 0.666}, "Si1": {"Vzz_1e21_V_per_m2": 4.27, "asymmetry": 0.75}, "Si2": {"Vzz_1e21_V_per_m2": -1.77, "asymmetry": 0.11}}}, "ground_state": {"method": "r²SCAN", "program": "dft", "energy_above_hull_meV_per_atom": 17, "magnetic_order": "none"}, "notes_on_the_results": {"notes": ["At Sr1, Sr2, Si1 and Si2, a coarser mesh of k-points may change the gradient by up to a quarter, or by 0.04 × 10²¹ V/m² where it is small.", "Where the asymmetry is near 1, Vzz's sign and axis say little."]}, "run_times": {"this_property": ["r²SCAN single point with electric field gradients, 2 runs (11 atoms): 8 s (432 k-points) and 10 s (960 k-points) on 16 vCPUs (AMD EPYC)."]}}